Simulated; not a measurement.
{"formula": "SrCa2S3", "space_group": "Immm", "property": "orbital make-up of the electronic states", "method": {"name": "r²SCAN, with Löwdin's projections of the states", "program": "our DFT code", "known_error": "In our tests on 61 crystals, our DFT code and VASP agreed within 0.05 eV on a centre and 1 point on a share nine times in ten, but another choice of orbitals often changes a share by 10 to 60% of itself, and typically moves a centre by 0.1 eV, or by 0.3 for an early metal's d and 0.7 for a metal's p."}, "notes": ["Our DFT code projects the states on free atoms' orbitals, made orthogonal by Löwdin's method, and our own script averages over energy, so counts and shares are approximate.", "A shell's centre is the mean energy of the middle 80% of its filled states, over all its element's atoms, and its marks are the means around their 10% and 90% points. Its count includes its share of the bonds, so a formally empty shell has one too.", "Energies are from the valence-band top, and states are counted down to −17 eV. A shell may have gaps between its marks, so its centre is a mean and needn't be a level. Weight in a distant band can pull a mark far out, and the centre too.", "The shares of the highest filled and the lowest empty state are means over any states that are degenerate with them. Those within 0.3 eV can differ, since a flatter band nearby can outweigh that state.", "The rest of the states lies in shells that aren't named, such as most elements' outer s, or in no orbital, as between the atoms. Most metals' empty p shells aren't projected on, so their neighbours' counts and shares take in part of that weight.", "The empty d shells of Sr and Ca are projected on for the shares, and not for the counts.", "The d shells of Sr and Ca are wide enough to take in part of the neighbours' states, so their weight in the filled states can be too high.", "The remaining notes are on the crystal's structure and ground state.", "The gap in r²SCAN is typically 20 to 30% too narrow, by our tests."], "caution": "The crystal's structure or ground state is in some doubt; see the notes after the results.", "structure": {"cell": {"a": 4.104, "b": 5.835, "c": 12.338}, "sites": [["Sr", "2a", 0, 0, 0], ["Ca", "4i", 0, 0, 0.3333], ["S", "2d", 0.5, 0, 0.5], ["S", "4j", 0.5, 0, 0.1744]], "relaxed_in": "r²SCAN", "starting_structure": "a calculated one from the Alexandria database"}, "values": {"filled_shells": {"S 3p": {"electrons_per_atom": 5.5, "centre_eV": -1.29, "lower_mark_eV": -2.3, "upper_mark_eV": -0.6}}, "shares_within_0.3_eV_of_the_valence_band_top_percent": {"S 3p": 94, "Ca 3d": 3, "Sr 4d": 2, "the rest": 1}, "shares_within_0.3_eV_of_the_conduction_band_bottom_percent": {"Ca 3d": 58, "Sr 4d": 36, "S 3p": 2, "the rest": 5}, "shares_of_the_highest_filled_state_percent": {"S 3p": 99, "the rest": 1}, "shares_of_the_lowest_empty_state_percent": {"Ca 3d": 58, "Sr 4d": 37, "the rest": 4}}, "ground_state": {"method": "r²SCAN", "program": "our DFT code", "energy_above_hull_meV_per_atom": 18, "magnetic_order": "none"}, "notes_on_the_results": {"notes": ["The remaining notes are on the crystal's structure and ground state.", "Another structure of this formula, one from OQMD in space group P-3m1, lies 6 meV per atom below the crystal."]}, "run_times": {"this_property": ["Our DFT code, r²SCAN single point with density of states, 2 runs (6 atoms, 7×7×7 k-mesh, 14×14×14 k-mesh for the density of states): 10 to 15 s each on 16 vCPUs.", "Of these, the runs added for the analysis of the shells (methods run: r²SCAN) used 4.0 vCPU-minutes.", "Of these, the runs added for the analysis of the band edges (methods run: r²SCAN) used 2.7 vCPU-minutes.", "A calculation may also rest on runs that weren't added for it."]}}